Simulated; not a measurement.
{"formula": "Ga2SiS", "space_group": "I-42d", "property": "point defect", "of": {"defect": "Si vacancy"}, "method": {"name": "HSE06 supercell at one k-point, with the atoms held where r²SCAN left them after a search in PBEsol, and corrected for its size", "program": "VASP 6.6.1, with our DFT code for the band gap and the permittivities, and pydefect 0.10.1 for the correction", "known_error": "Seven anion vacancies' levels were 0.5 eV from measured ones on average."}, "notes": ["Charges from +4 to −2 were calculated, in a supercell of 48 atoms whose images lie 10.4 Å apart. There, at one mean-value k-point, away from Γ, VASP relaxed 20 defect structures with PBEsol, and then, with r²SCAN, the best at each charge that the defect held. A relaxation stops, often at its first step in the second functional, once it is predicted to gain under 4 meV more in the first or 8 meV in the second, and that gain is counted. One that runs out of steps may have up to 50 meV left. The size correction (after Kumagai and Oba) uses a static permittivity of 13.5 to 14.8 by axis.", "Only the nearest neighbours are listed, so longer bonds may be left out.", "The remaining notes are on the crystal's structure and ground state.", "The gap in r²SCAN is typically 20 to 30% too narrow, by our tests."], "caution": "Some of these results are doubtful; see the notes after them.", "values": {"host_band_gap_eV": 2.12, "stable_charges": [2, 0, -2], "further_charges_may_be_stable": true, "transition_levels": [{"charges": "+2/0", "above_valence_band_eV": 0.39, "below_conduction_band_eV": 1.73}, {"charges": "0/-2", "above_valence_band_eV": 1.11, "below_conduction_band_eV": 1.0}]}, "structure": {"cell": {"a": 5.536, "c": 11.236}, "sites": [["Ga", "8d", 0.2392, 0.25, 0.125], ["Si", "4a", 0, 0, 0], ["S", "4b", 0, 0, 0.5]], "relaxed_in": "r²SCAN", "starting_structure": "a calculated one from the Alexandria database"}, "ground_state": {"method": "r²SCAN", "program": "our DFT code", "energy_above_hull_meV_per_atom": 51, "magnetic_order": "none"}, "notes_on_the_results": {"notes": ["VASP then ran HSE06 on seven of the defect's structures and on the perfect cell, with the atoms held. Those are the states that were stable in r²SCAN or might become so, and the hybrid hasn't tested any other charge. The valence-band top is the perfect cell's highest level, moved by r²SCAN's step from its k-point to the true top, and the gap of 2.1 eV is HSE06's by our DFT code.", "As the Fermi level rises through the gap, the defect's charge goes from +2 to 0, then −2. (+2/0) lies 0.39 eV above the valence-band top and 1.73 eV below the conduction-band bottom. It takes more than one electron at once (negative U), and there the charge +1 lies 0.24 eV higher. (0/−2) lies 1.11 eV above the valence-band top and 1.00 eV below the conduction-band bottom. It takes more than one electron at once (negative U), and there the charge −1 lies 0.24 eV higher.", "Counting from the valence-band top, the study from r²SCAN's energies, in the same gap, has (+2/0) at 0.33 eV; (0/−2) at 1.00 eV.", "At a charge of +2, its 4 nearest Ga (at first 2.38 Å away) move by up to 0.6 Å outwards and 0.4 Å inwards. At a charge of 0, one Ga atom nearby moves 1.1 Å, and then has 1 Si at 2.38 Å, 1 S at 2.40 Å and 1 Ga at 2.59 Å, while one other Ga atom moves 1.0 Å. At a charge of −2, one Ga atom nearby moves 1.7 Å towards the site, and then has 3 Ga at 2.43 to 2.55 Å and 1 Si at 2.56 Å.", "The study in r²SCAN has these doubts, which the hybrid hasn't tested. With the Fermi level at the valence-band top, S on Si's site and a distant vacancy of S together cost 1.4 eV less, so there this vacancy may turn into such a pair."]}, "run_times": {"this_property": ["Our DFT code, r²SCAN single point (8 atoms, 75 k-points): 6 s on 4 vCPUs (AMD EPYC).", "Our DFT code, HSE06 single point with band energies (8 atoms, 75 k-points, bands at 2 k-points): 42 s on 16 vCPUs (AMD EPYC).", "Our DFT code, r²SCAN single point with band energies (8 atoms, 147 k-points, bands at 4 k-points): 6 s on 4 vCPUs (Intel Xeon 6975P-C).", "Our DFT code, r²SCAN DFPT Γ-point phonons, permittivity and Born charges with their ground state (8 atoms, 5×5×5 k-mesh, 9×9×9 k-mesh for the density and further k-points of its own for the field's response): 46 s on 16 vCPUs (AMD EPYC).", "pydefect, finite-size charge corrections, 28 runs: 2 to 3 s each on 4 vCPUs, summing to 59 s.", "Its runs, timed or not, include those on the perfect crystal, and the semilocal search for the defect's structures."]}}